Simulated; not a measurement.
{"material": "amorphous Ca₀.₈La₀.₂O₁.₁ on Si", "family": "amorphous insulators on silicon, germanium and other cubic channels", "design": {"channel": "Si", "host": "Ca", "guest": "La", "share": 0.2, "nitrogen": 0}, "what": "one periodic stack of amorphous Ca₀.₈La₀.₂O₁.₁ and Si(001), with two interfaces", "formula": "Ca48La12O82Si88", "method": "A stack is periodic, with two abrupt interfaces on Si(001), and has no native oxide, interlayer, hydrogen or fixed charge. The insulator has just enough extra anions to take the electrons of the faces' cut bonds. The insulator was melted and quenched between the faces by the learned potential PET-MAD, with every mass set to 25 u, under restraints that keep the channel whole, its back bonds free of anions, the anions apart and the film unpolarised. Then r²SCAN relaxed it for up to about eight steps at one k-point, with the channel's inner planes held, and lined up the two sides by the potentials at their atoms. The insulator's edges are medians over 6 cells of the glass alone, which PET-MAD quenched and r²SCAN relaxed. They are from PBE0 with 1/ε∞ of exact exchange, in one snapshot of PET-MAD's zero-point and 300 K vibrations. The channel's edges are HSE06's at r²SCAN's lattice, with the valence edge raised as spin–orbit coupling raises r²SCAN's. The code is our DFT code, but for the channel's lattice and spin–orbit shift and the glass's ε∞, which are VASP's.", "check_against_measurements": {"summary": "This method failed its check, against internal photoemission from one group on 12 channels and photoemission from seven groups on silicon. Between channels, a change in the insulator's conduction edge over the channel's valence edge was 0.68 eV off (root mean square), where 0.5 was allowed and predicting no change gives 0.70. A change of insulator was 0.69 eV off for electrons, against 0.64, and 0.87 for holes, against 0.92. Without silica, both were about twice as far off as predicting no change. Against internal photoemission, the conduction edges of insulators other than silica lay 0.5 eV too low on silicon, on average, and 0.5 eV too high on germanium. Barriers for holes were 0.7 eV too high on average, and Al₂O₃'s and HfO₂'s on silicon 0.9 to 2.3 eV too high. Nine of the alloy channels weren't compared, SiGe among them. The channel's gap, which the barrier for electrons subtracts, is unchecked, as are the density, the permittivity and the bonds.", "properties": {}}, "caveats": ["The potential feels no long-range field, and it sets where the ions near the interface end up, and so the interface's dipole. Melting eight pairs again in r²SCAN moved their mean barriers by up to 0.7 eV, and the standard errors leave that out.", "A stack has a gap if r²SCAN gives it over 0.3 eV at its one k-point. The others are averaged in, and the mean is unsound if they are the majority.", "By our own rule, a cell is partly crystallised if its cations' strongest Bragg peak is over half a perfect crystal's. Glassy ones have 0.15 to 0.4 of it, and some lie between.", "The hybrid's gaps of these glasses can miss those of real films by about 2 eV either way. Silica's is 9.9 eV against a measured 8.9 (Afanas'ev and Stesmans, 2000)."], "this_stack": {"electron_barrier_ev": 2.283, "hole_barrier_ev": 1.276, "r2scan_gap_at_one_k_point_ev": 0.027}, "mean_of_all_stacks": {"electron_barrier_ev": 1.241, "hole_barrier_ev": 2.318, "percent_with_a_gap": 90.0}, "partly_crystallised": false, "strongest_bragg_peak_of_the_cations": 0.257, "mean_atom_of_the_channel_faces": {"bonds_to_insulator_anions": 1.875, "bonds_to_insulator_cations": 0.0, "bonds_along_the_face": 0.125, "share_with_under_four_bonds": 0.0}, "largest_force_left_ev_angstrom": 0.118, "quench_ps": 14.4, "structure_from_learned_potential": {"lattice_angstrom": [[10.88, 0.0, 0.0], [0.0, 10.88, 0.0], [0.0, 0.0, 35.939]], "sites_fractional": [["Si", 0.0173, 0.0234, 0.3802], ["Si", 0.2225, 0.2311, 0.3834], ["Si", 0.9761, 0.4794, 0.3801], ["Si", 0.2664, 0.7744, 0.3755], ["Si", 0.4802, 0.9852, 0.3775], ["Si", 0.7714, 0.2726, 0.3813], ["Si", 0.5214, 0.5244, 0.3815], ["Si", 0.7335, 0.7273, 0.3858], ["Si", 0.122, 0.3737, 0.3429], ["Si", 0.37, 0.1313, 0.3426], ["Si", 0.12, 0.8807, 0.3409], ["Si", 0.3771, 0.625, 0.3415], ["Si", 0.6267, 0.379, 0.343], ["Si", 0.8756, 0.1297, 0.3421], ["Si", 0.6308, 0.8734, 0.3438], ["Si", 0.8701, 0.6246, 0.3436], ["Si", 0.0005, 0.2509, 0.303], ["Si", 0.2498, 0.0022, 0.303], ["Si", 0.9967, 0.7488, 0.3044], ["Si", 0.2497, 0.4984, 0.3042], ["Si", 0.5004, 0.2527, 0.3044], ["Si", 0.7514, 0.0006, 0.3043], ["Si", 0.5031, 0.7519, 0.3036], ["Si", 0.7496, 0.5014, 0.3034], ["Si", 0.125, 0.125, 0.2649], ["Si", 0.375, 0.375, 0.2649], ["Si", 0.125, 0.625, 0.2649], ["Si", 0.375, 0.875, 0.2649], ["Si", 0.625, 0.125, 0.2649], ["Si", 0.875, 0.375, 0.2649], ["Si", 0.625, 0.625, 0.2649], ["Si", 0.875, 0.875, 0.2649], ["Si", 0.0, 0.0, 0.227], ["Si", 0.25, 0.25, 0.227], ["Si", 0.0, 0.5, 0.227], ["Si", 0.25, 0.75, 0.227], ["Si", 0.5, 0.0, 0.227], ["Si", 0.75, 0.25, 0.227], ["Si", 0.5, 0.5, 0.227], ["Si", 0.75, 0.75, 0.227], ["Si", 0.125, 0.375, 0.1892], ["Si", 0.375, 0.125, 0.1892], ["Si", 0.125, 0.875, 0.1892], ["Si", 0.375, 0.625, 0.1892], ["Si", 0.625, 0.375, 0.1892], ["Si", 0.875, 0.125, 0.1892], ["Si", 0.625, 0.875, 0.1892], ["Si", 0.875, 0.625, 0.1892], ["Si", 0.0, 0.25, 0.1514], ["Si", 0.25, 0.0, 0.1514], ["Si", 0.0, 0.75, 0.1514], ["Si", 0.25, 0.5, 0.1514], ["Si", 0.5, 0.25, 0.1514], ["Si", 0.75, 0.0, 0.1514], ["Si", 0.5, 0.75, 0.1514], ["Si", 0.75, 0.5, 0.1514], ["Si", 0.125, 0.125, 0.1135], ["Si", 0.375, 0.375, 0.1135], ["Si", 0.125, 0.625, 0.1135], ["Si", 0.375, 0.875, 0.1135], ["Si", 0.625, 0.125, 0.1135], ["Si", 0.875, 0.375, 0.1135], ["Si", 0.625, 0.625, 0.1135], ["Si", 0.875, 0.875, 0.1135], ["Si", 0.9989, 0.0025, 0.0773], ["Si", 0.2467, 0.2516, 0.077], ["Si", 0.0015, 0.4985, 0.0737], ["Si", 0.2508, 0.7497, 0.075], ["Si", 0.5024, 0.9983, 0.0748], ["Si", 0.7504, 0.2491, 0.0736], ["Si", 0.503, 0.4982, 0.0764], ["Si", 0.7526, 0.7456, 0.075], ["Si", 0.1322, 0.3753, 0.0359], ["Si", 0.3686, 0.1242, 0.0403], ["Si", 0.1184, 0.8771, 0.0399], ["Si", 0.3816, 0.6235, 0.0381], ["Si", 0.6165, 0.3701, 0.0362], ["Si", 0.8876, 0.1282, 0.0367], ["Si", 0.6308, 0.8728, 0.0367], ["Si", 0.8726, 0.6179, 0.0349], ["Si", 0.0334, 0.2316, 0.9956], ["Si", 0.231, 0.013, 0.0021], ["Si", 0.9852, 0.7664, 0.0002], ["Si", 0.2987, 0.4624, 0.0016], ["Si", 0.4409, 0.2868, 0.0035], ["Si", 0.7807, 0.982, 0.0014], ["Si", 0.5277, 0.7248, 0.9986], ["Si", 0.727, 0.5041, 0.9966], ["Ca", 0.21, 0.3801, 0.7427], ["O", 0.2759, 0.2871, 0.4223], ["O", 0.7614, 0.813, 0.8298], ["O", 0.6826, 0.4054, 0.7178], ["O", 0.3753, 0.8773, 0.3859], ["Ca", 0.7927, 0.2132, 0.9247], ["O", 0.7106, 0.2164, 0.4188], ["O", 0.4168, 0.5383, 0.6218], ["O", 0.8729, 0.0915, 0.7975], ["O", 0.3701, 0.4176, 0.6989], ["La", 0.9435, 0.4981, 0.913], ["Ca", 0.6312, 0.644, 0.8241], ["Ca", 0.4708, 0.7823, 0.5442], ["O", 0.2952, 0.0018, 0.4861], ["O", 0.2025, 0.5881, 0.7602], ["O", 0.5448, 0.8233, 0.4852], ["O", 0.72, 0.6696, 0.5339], ["O", 0.7606, 0.4407, 0.958], ["Ca", 0.3796, 0.6526, 0.7296], ["O", 0.0361, 0.5341, 0.4177], ["Ca", 0.7175, 0.6046, 0.7416], ["O", 0.2797, 0.746, 0.5634], ["O", 0.5655, 0.6832, 0.692], ["O", 0.2305, 0.6986, 0.6756], ["La", 0.6286, 0.6065, 0.4794], ["O", 0.7799, 0.7752, 0.4259], ["O", 0.0017, 0.8646, 0.5005], ["Ca", 0.6458, 0.6881, 0.9146], ["O", 0.1679, 0.5792, 0.4788], ["O", 0.6225, 0.6273, 0.3968], ["Ca", 0.8324, 0.5023, 0.5467], ["Ca", 0.7363, 0.9924, 0.4263], ["O", 0.8513, 0.35, 0.8788], ["La", 0.7944, 0.8713, 0.5221], ["Ca", 0.9508, 0.1991, 0.8464], ["O", 0.6349, 0.8957, 0.9008], ["La", 0.5097, 0.024, 0.932], ["O", 0.347, 0.0605, 0.8964], ["O", 0.0363, 0.4723, 0.545], ["La", 0.0449, 0.6559, 0.7227], ["O", 0.2858, 0.5077, 0.9589], ["Ca", 0.7135, 0.0107, 0.8449], ["O", 0.8656, 0.0655, 0.8867], ["O", 0.5653, 0.7633, 0.6009], ["O", 0.0565, 0.8885, 0.7382], ["Ca", 0.2378, 0.5645, 0.536], ["Ca", 0.5088, 0.0356, 0.4998], ["La", 0.5963, 0.9842, 0.6105], ["Ca", 0.0622, 0.2098, 0.6703], ["O", 0.7349, 0.9499, 0.7426], ["O", 0.6326, 0.6209, 0.9864], ["O", 0.8552, 0.687, 0.9057], ["Ca", 0.6701, 0.3525, 0.8504], ["O", 0.5171, 0.0269, 0.4199], ["Ca", 0.3718, 0.7461, 0.6269], ["O", 0.039, 0.5323, 0.8566], ["O", 0.7302, 0.0449, 0.9642], ["Ca", 0.501, 0.392, 0.9166], ["O", 0.8775, 0.3725, 0.3939], ["La", 0.2387, 0.4733, 0.651], ["Ca", 0.5508, 0.4808, 0.6719], ["O", 0.9104, 0.6562, 0.775], ["Ca", 0.3315, 0.1335, 0.5904], ["O", 0.605, 0.1896, 0.8098], ["Ca", 0.3704, 0.1181, 0.7623], ["La", 0.7241, 0.1683, 0.7528], ["O", 0.5308, 0.1957, 0.6204], ["Ca", 0.4048, 0.1981, 0.6743], ["La", 0.081, 0.2756, 0.5653], ["O", 0.6855, 0.3528, 0.5496], ["O", 0.4741, 0.556, 0.5237], ["O", 0.1392, 0.2164, 0.8671], ["O", 0.3069, 0.0191, 0.8116], ["Ca", 0.2457, 0.2248, 0.9193], ["O", 0.1415, 0.1259, 0.9853], ["Ca", 0.2522, 0.5181, 0.4271], ["Ca", 0.0087, 0.4366, 0.4794], ["La", 0.2138, 0.3965, 0.835], ["O", 0.7138, 0.4875, 0.6279], ["O", 0.4047, 0.9601, 0.6533], ["Ca", 0.2671, 0.7253, 0.9565], ["Ca", 0.5796, 0.5645, 0.5837], ["O", 0.9537, 0.9723, 0.4176], ["Ca", 0.7287, 0.2658, 0.4898], ["O", 0.3568, 0.8703, 0.7371], ["O", 0.5113, 0.2384, 0.4846], ["Ca", 0.1824, 0.0128, 0.8583], ["O", 0.7171, 0.9147, 0.6605], ["Ca", 0.3748, 0.862, 0.4499], ["O", 0.1233, 0.1226, 0.3953], ["Ca", 0.4825, 0.3498, 0.5362], ["Ca", 0.8826, 0.9654, 0.6966], ["Ca", 0.7184, 0.2864, 0.6065], ["O", 0.4662, 0.4711, 0.4203], ["O", 0.1297, 0.0629, 0.5702], ["O", 0.72, 0.4661, 0.8017], ["O", 0.0424, 0.9977, 0.6583], ["Ca", 0.0419, 0.7294, 0.4509], ["O", 0.5888, 0.5362, 0.879], ["La", 0.5567, 0.9072, 0.7092], ["Ca", 0.8353, 0.8991, 0.918], ["O", 0.8799, 0.8717, 0.9864], ["Ca", 0.9576, 0.0313, 0.6044], ["O", 0.9259, 0.2384, 0.615], ["O", 0.3523, 0.3138, 0.7899], ["O", 0.2172, 0.1505, 0.7181], ["O", 0.2923, 0.9344, 0.9699], ["Ca", 0.7199, 0.708, 0.6501], ["O", 0.9866, 0.286, 0.9572], ["O", 0.0642, 0.7125, 0.9667], ["O", 0.054, 0.2386, 0.4954], ["O", 0.4764, 0.765, 0.9586], ["O", 0.2305, 0.2645, 0.6323], ["O", 0.8551, 0.6298, 0.6921], ["Ca", 0.9249, 0.4727, 0.8028], ["O", 0.5989, 0.2051, 0.8966], ["O", 0.5243, 0.6082, 0.7722], ["O", 0.2894, 0.2902, 0.5446], ["Ca", 0.9449, 0.7215, 0.8457], ["O", 0.3543, 0.342, 0.8796], ["O", 0.7991, 0.4664, 0.4846], ["O", 0.061, 0.3191, 0.791], ["Ca", 0.5359, 0.4031, 0.7686], ["Ca", 0.43, 0.1719, 0.8461], ["O", 0.4411, 0.2432, 0.9606], ["O", 0.0705, 0.868, 0.8292], ["O", 0.7859, 0.9753, 0.5734], ["Ca", 0.0426, 0.1346, 0.76], ["Ca", 0.2594, 0.2063, 0.4864], ["O", 0.7743, 0.0519, 0.4845], ["Ca", 0.8878, 0.8807, 0.7834], ["La", 0.2152, 0.9289, 0.6894], ["O", 0.2288, 0.7343, 0.4178], ["Ca", 0.2163, 0.8464, 0.7856], ["Ca", 0.853, 0.428, 0.6797], ["O", 0.5288, 0.1224, 0.7213], ["O", 0.4607, 0.9928, 0.5576], ["Ca", 0.1873, 0.9071, 0.5351], ["Ca", 0.4969, 0.2536, 0.4238], ["O", 0.0683, 0.431, 0.6927], ["Ca", 0.9902, 0.0566, 0.4745], ["O", 0.9055, 0.1701, 0.7141]]}, "structure_after_r2scan": {"lattice_angstrom": [[10.88, 0.0, 0.0], [0.0, 10.88, 0.0], [0.0, 0.0, 35.939]], "sites_fractional": [["Si", 0.0171, 0.0272, 0.3803], ["Si", 0.2287, 0.2312, 0.3816], ["Si", 0.9771, 0.4759, 0.3796], ["Si", 0.2666, 0.7701, 0.3747], ["Si", 0.4793, 0.9812, 0.3775], ["Si", 0.7698, 0.2701, 0.3795], ["Si", 0.5232, 0.5237, 0.381], ["Si", 0.7359, 0.7271, 0.3828], ["Si", 0.1245, 0.3735, 0.3419], ["Si", 0.3732, 0.129, 0.3416], ["Si", 0.1184, 0.8796, 0.3414], ["Si", 0.3782, 0.6231, 0.3406], ["Si", 0.626, 0.3785, 0.3419], ["Si", 0.8759, 0.1288, 0.3406], ["Si", 0.6302, 0.8727, 0.3425], ["Si", 0.8733, 0.6228, 0.3422], ["Si", 0.0013, 0.251, 0.3027], ["Si", 0.2489, 0.0008, 0.3034], ["Si", 0.9978, 0.7491, 0.3039], ["Si", 0.25, 0.4984, 0.3037], ["Si", 0.5007, 0.2522, 0.3039], ["Si", 0.751, 0.0001, 0.3038], ["Si", 0.5027, 0.7511, 0.3032], ["Si", 0.7502, 0.5009, 0.3031], ["Si", 0.125, 0.125, 0.2649], ["Si", 0.375, 0.375, 0.2649], ["Si", 0.125, 0.625, 0.2649], ["Si", 0.375, 0.875, 0.2649], ["Si", 0.625, 0.125, 0.2649], ["Si", 0.875, 0.375, 0.2649], ["Si", 0.625, 0.625, 0.2649], ["Si", 0.875, 0.875, 0.2649], ["Si", 0.0, 0.0, 0.227], ["Si", 0.25, 0.25, 0.227], ["Si", 0.0, 0.5, 0.227], ["Si", 0.25, 0.75, 0.227], ["Si", 0.5, 0.0, 0.227], ["Si", 0.75, 0.25, 0.227], ["Si", 0.5, 0.5, 0.227], ["Si", 0.75, 0.75, 0.227], ["Si", 0.125, 0.375, 0.1892], ["Si", 0.375, 0.125, 0.1892], ["Si", 0.125, 0.875, 0.1892], ["Si", 0.375, 0.625, 0.1892], ["Si", 0.625, 0.375, 0.1892], ["Si", 0.875, 0.125, 0.1892], ["Si", 0.625, 0.875, 0.1892], ["Si", 0.875, 0.625, 0.1892], ["Si", 0.0, 0.25, 0.1514], ["Si", 0.25, 0.0, 0.1514], ["Si", 0.0, 0.75, 0.1514], ["Si", 0.25, 0.5, 0.1514], ["Si", 0.5, 0.25, 0.1514], ["Si", 0.75, 0.0, 0.1514], ["Si", 0.5, 0.75, 0.1514], ["Si", 0.75, 0.5, 0.1514], ["Si", 0.125, 0.125, 0.1135], ["Si", 0.375, 0.375, 0.1135], ["Si", 0.125, 0.625, 0.1135], ["Si", 0.375, 0.875, 0.1135], ["Si", 0.625, 0.125, 0.1135], ["Si", 0.875, 0.375, 0.1135], ["Si", 0.625, 0.625, 0.1135], ["Si", 0.875, 0.875, 0.1135], ["Si", 0.9973, 0.0039, 0.0766], ["Si", 0.2466, 0.2512, 0.0763], ["Si", 0.0018, 0.4983, 0.0736], ["Si", 0.2494, 0.7507, 0.0751], ["Si", 0.5012, 0.9992, 0.0748], ["Si", 0.7506, 0.2489, 0.0736], ["Si", 0.5034, 0.4975, 0.0766], ["Si", 0.7523, 0.7464, 0.0752], ["Si", 0.1305, 0.3748, 0.0348], ["Si", 0.3698, 0.1256, 0.0393], ["Si", 0.1177, 0.8774, 0.0395], ["Si", 0.3796, 0.6224, 0.039], ["Si", 0.6171, 0.3697, 0.0362], ["Si", 0.8834, 0.1284, 0.0352], ["Si", 0.6283, 0.8725, 0.0371], ["Si", 0.873, 0.6196, 0.0354], ["Si", 0.0301, 0.2312, 0.9942], ["Si", 0.2296, 0.015, 0.0018], ["Si", 0.9823, 0.7678, 0.9995], ["Si", 0.2997, 0.4616, 0.0017], ["Si", 0.4458, 0.2874, 0.0024], ["Si", 0.775, 0.9796, 0.0005], ["Si", 0.5254, 0.7235, 0.9997], ["Si", 0.7276, 0.5066, 0.998], ["Ca", 0.1824, 0.3765, 0.7397], ["O", 0.2817, 0.2835, 0.4207], ["O", 0.7337, 0.8064, 0.8283], ["O", 0.6528, 0.3974, 0.7214], ["O", 0.3747, 0.8733, 0.3849], ["Ca", 0.7716, 0.2013, 0.9231], ["O", 0.7087, 0.2108, 0.4161], ["O", 0.3957, 0.527, 0.6205], ["O", 0.8436, 0.0896, 0.7949], ["O", 0.3414, 0.4041, 0.695], ["La", 0.927, 0.4879, 0.9122], ["Ca", 0.5937, 0.645, 0.8266], ["Ca", 0.4629, 0.7684, 0.5444], ["O", 0.293, 0.9795, 0.4836], ["O", 0.1773, 0.5847, 0.757], ["O", 0.5469, 0.8002, 0.4854], ["O", 0.7063, 0.6458, 0.5369], ["O", 0.7653, 0.4457, 0.9593], ["Ca", 0.3538, 0.6508, 0.7286], ["O", 0.0369, 0.5256, 0.4175], ["Ca", 0.6891, 0.5992, 0.7443], ["O", 0.2714, 0.7332, 0.562], ["O", 0.5378, 0.6759, 0.6913], ["O", 0.2068, 0.6926, 0.6732], ["La", 0.6126, 0.569, 0.4851], ["O", 0.7918, 0.7801, 0.4205], ["O", 0.9889, 0.8442, 0.4983], ["Ca", 0.6343, 0.6784, 0.9171], ["O", 0.1681, 0.5739, 0.4795], ["O", 0.6252, 0.6282, 0.3933], ["Ca", 0.8299, 0.4868, 0.5506], ["Ca", 0.7376, 0.9914, 0.4257], ["O", 0.8231, 0.3416, 0.8781], ["La", 0.7787, 0.8444, 0.5196], ["Ca", 0.9238, 0.1912, 0.8445], ["O", 0.6224, 0.8813, 0.9], ["La", 0.4928, 0.0155, 0.9295], ["O", 0.3221, 0.0499, 0.8948], ["O", 0.0343, 0.4595, 0.5454], ["La", 0.0158, 0.6517, 0.722], ["O", 0.2897, 0.51, 0.9587], ["Ca", 0.6883, 0.0067, 0.8482], ["O", 0.8502, 0.0555, 0.8859], ["O", 0.5495, 0.7515, 0.6014], ["O", 0.025, 0.8827, 0.7353], ["Ca", 0.2376, 0.5479, 0.5374], ["Ca", 0.5101, 0.0215, 0.4981], ["La", 0.5838, 0.9725, 0.6083], ["Ca", 0.0376, 0.2033, 0.6664], ["O", 0.7097, 0.9447, 0.7405], ["O", 0.6313, 0.621, 0.9872], ["O", 0.8396, 0.68, 0.9043], ["Ca", 0.6356, 0.3492, 0.8527], ["O", 0.5183, 0.0218, 0.4194], ["Ca", 0.3549, 0.7365, 0.6261], ["O", 0.015, 0.5216, 0.8541], ["O", 0.718, 0.0353, 0.9629], ["Ca", 0.4406, 0.4209, 0.9188], ["O", 0.8751, 0.3711, 0.3911], ["La", 0.2128, 0.469, 0.6491], ["Ca", 0.5261, 0.4721, 0.6736], ["O", 0.8844, 0.6507, 0.7757], ["Ca", 0.3139, 0.0959, 0.5902], ["O", 0.5655, 0.2089, 0.8043], ["Ca", 0.3414, 0.1164, 0.7596], ["La", 0.6909, 0.166, 0.751], ["O", 0.5115, 0.1894, 0.6111], ["Ca", 0.3751, 0.1927, 0.6708], ["La", 0.08, 0.2602, 0.5664], ["O", 0.6815, 0.3417, 0.5511], ["O", 0.4604, 0.5272, 0.5269], ["O", 0.113, 0.2029, 0.8644], ["O", 0.2766, 0.0159, 0.8089], ["Ca", 0.2133, 0.2095, 0.9171], ["O", 0.1379, 0.1247, 0.9845], ["Ca", 0.2524, 0.5095, 0.4289], ["Ca", 0.0058, 0.4272, 0.4815], ["La", 0.1823, 0.3825, 0.8326], ["O", 0.6947, 0.4718, 0.6307], ["O", 0.3717, 0.9614, 0.6456], ["Ca", 0.263, 0.7304, 0.9587], ["Ca", 0.5655, 0.5495, 0.5856], ["O", 0.9537, 0.9873, 0.4185], ["Ca", 0.7262, 0.2522, 0.4951], ["O", 0.33, 0.8658, 0.7344], ["O", 0.5138, 0.2282, 0.4866], ["Ca", 0.1572, 0.9992, 0.8571], ["O", 0.6953, 0.9045, 0.6594], ["Ca", 0.3798, 0.8412, 0.4496], ["O", 0.1271, 0.1249, 0.391], ["Ca", 0.4752, 0.3118, 0.546], ["Ca", 0.8568, 0.9657, 0.6946], ["Ca", 0.7075, 0.2751, 0.6085], ["O", 0.4705, 0.471, 0.42], ["O", 0.1107, 0.0402, 0.5643], ["O", 0.6859, 0.4714, 0.8049], ["O", 0.0163, 0.9923, 0.6558], ["Ca", 0.0413, 0.7185, 0.4503], ["O", 0.5567, 0.5348, 0.8814], ["La", 0.5337, 0.9013, 0.7083], ["Ca", 0.824, 0.8899, 0.918], ["O", 0.8758, 0.871, 0.9856], ["Ca", 0.9417, 0.0118, 0.6003], ["O", 0.9111, 0.2183, 0.6092], ["O", 0.3154, 0.3107, 0.7863], ["O", 0.1882, 0.1445, 0.7142], ["O", 0.2919, 0.9374, 0.9694], ["Ca", 0.698, 0.6969, 0.6516], ["O", 0.9889, 0.2832, 0.9545], ["O", 0.0585, 0.7152, 0.965], ["O", 0.0483, 0.2285, 0.493], ["O", 0.472, 0.7612, 0.9596], ["O", 0.2041, 0.2531, 0.6266], ["O", 0.8253, 0.6169, 0.6946], ["Ca", 0.891, 0.4644, 0.8038], ["O", 0.5862, 0.16, 0.8878], ["O", 0.4945, 0.6077, 0.7729], ["O", 0.2825, 0.2572, 0.5425], ["Ca", 0.9207, 0.7113, 0.8437], ["O", 0.3266, 0.333, 0.879], ["O", 0.7962, 0.4507, 0.4868], ["O", 0.0279, 0.3158, 0.7884], ["Ca", 0.5056, 0.3971, 0.7722], ["Ca", 0.4018, 0.1627, 0.8448], ["O", 0.4551, 0.2489, 0.9588], ["O", 0.0426, 0.8601, 0.8266], ["O", 0.7702, 0.9479, 0.5706], ["Ca", 0.0095, 0.1375, 0.7564], ["Ca", 0.2527, 0.1859, 0.4859], ["O", 0.7609, 0.0384, 0.4847], ["Ca", 0.8605, 0.8798, 0.7823], ["La", 0.1886, 0.9228, 0.6868], ["O", 0.2297, 0.7231, 0.4161], ["Ca", 0.1876, 0.8446, 0.7828], ["Ca", 0.8278, 0.4117, 0.6851], ["O", 0.4988, 0.1146, 0.7171], ["O", 0.4557, 0.9749, 0.5544], ["Ca", 0.1751, 0.8831, 0.5315], ["Ca", 0.4997, 0.2498, 0.4266], ["O", 0.0438, 0.4233, 0.6897], ["Ca", 0.9766, 0.0446, 0.4795], ["O", 0.8724, 0.1771, 0.7096]]}, "definitions": "The barrier for holes is the channel's valence edge less the insulator's, and that for electrons is the insulator's conduction edge less the channel's. By our own rule, the glass's valence edge passes over one filled level for every 20 anions, which in oxides usually puts it 0.2 to 0.7 eV under the highest, and with nitrogen can put it further. Its conduction edge passes over up to as many empty levels that are spread over fewer than ten atoms.", "run_times": ["r²SCAN and HSE06 on the channel's crystal in our DFT code (8 atoms): 26 s on 16 vCPUs (Intel Xeon).", "melt, quench and vibrations of the glass with PET-MAD, 6 runs (105 atoms): 1,251 to 3,013 s each on 4 vCPUs (AMD EPYC, Intel Xeon).", "r²SCAN relaxation of the glass in our DFT code, 6 runs (105 atoms): 116 to 1,186 s each on 16 vCPUs (AMD EPYC, Intel Xeon).", "levels of the glass in our DFT code, once with HSE06 and twice with dielectric-dependent PBE0, 6 runs (105 atoms): 296 to 961 s each on 16 vCPUs (AMD EPYC, Intel Xeon).", "melt and quench of the insulator on the channel with PET-MAD, 10 runs (230 atoms): 523 to 1,324 s each on 16 vCPUs (AMD EPYC, Intel Xeon).", "r²SCAN relaxation of the stack in our DFT code, 10 runs (230 atoms): 202 to 426 s each on 16 vCPUs (AMD EPYC, Intel Xeon)."]}